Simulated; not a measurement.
{"formula": "Cs6AuH3Br2", "space_group": "C2/m", "property": "Bader charges", "method": {"name": "r²SCAN+rVV10, with Bader's analysis of the density", "program": "our DFT code", "known_error": "In our tests on over 100 crystals, our DFT code's and VASP's mean charges of an element differed by 0.01 e in the median, and by about 0.3 e at most, in perchlorates, where our DFT code's match a calculation with all the electrons."}, "notes": ["A Bader charge is not an oxidation state: in a salt it's usually smaller, and in an alloy it also counts how the atoms share the space.", "Our own script averages the atoms' charges, and gives any maximum of the density on a bond between two like atoms of a non-metal or metalloid to those atoms.", "The values leave out spin–orbit coupling.", "The remaining notes are on the crystal's structure and ground state.", "In our tests on compounds of Rh, Ir, Pd, Pt or Au with oxygen or a halogen, the gap in r²SCAN+rVV10 was typically 30 to 50% narrower than HSE06's, which may itself be too wide."], "structure": {"cell": {"a": 20.899, "b": 4.741, "c": 9.623, "beta": 104.08}, "sites": [["Cs", "4i", 0.1586, 0, 0.6043], ["Cs", "4i", 0.1743, 0, 0.0625], ["Cs", "4i", 0.4918, 0, 0.2696], ["Au", "2a", 0, 0, 0], ["H", "2c", 0, 0, 0.5], ["H", "4i", 0.3328, 0, 0.1665], ["Br", "4i", 0.3336, 0, 0.6669]], "relaxed_in": "r²SCAN+rVV10", "starting_structure": "a calculated one from the Alexandria database"}, "values": {"mean_charges_e": {"Cs": 0.79, "Au": -0.78, "H": -0.76, "Br": -0.83}, "mean_basin_volumes_Å3": {"Cs": 41.5, "Au": 49.2, "H": 21.8, "Br": 46.6}}, "ground_state": {"method": "r²SCAN+rVV10", "program": "our DFT code", "energy_above_hull_meV_per_atom": 50, "magnetic_order": "none"}, "run_times": {"this_property": ["Our DFT code, r²SCAN+rVV10 single point with Bader charges (12 atoms, 96 k-points): 21 s on 16 vCPUs (Intel Xeon)."]}}